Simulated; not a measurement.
{"title": "Selective deposition: a molecule's loss from a full layer of BuPO₃H₂ [butylphosphonic acid] on amorphous WO₃ with 4.1 OH per nm² (a model of tungsten's native oxide), by H₂O [water]", "notation": "A star marks what is bound to the surface. Where an atom or a bond is called the face's, it may be the layer's.", "scope": "Only a few sorts of loss were searched, and “the by-product” is whatever leaves the layer. No other isomer of what leaves was searched.", "series": [{"series": "Selective deposition: a molecule's loss from a layer of BuPO₃H₂ [butylphosphonic acid] on each surface, by H₂O [water]", "what_changes": "the surface"}, {"series": "Selective deposition: a molecule's loss from a layer of each inhibitor on amorphous WO₃ with 4.1 OH per nm² (a model of tungsten's native oxide), by H₂O [water]", "what_changes": "the inhibitor"}, {"series": "Selective deposition: a molecule's loss from a layer of BuPO₃H₂ [butylphosphonic acid] on amorphous WO₃ with 4.1 OH per nm² (a model of tungsten's native oxide), by each co-reactant", "what_changes": "the co-reactant"}], "method": {"slab": "The slab is a free film of fixed area, which a learned potential quenched from the melt, gave three split water molecules on top, and annealed. r²SCAN+rVV10 then relaxed it, and found no lower form in three anneals of 2 ps from 700 K. Its lower part is held, and its back is bare. It carries a layer of PC₄H₁₀O₃ from BuPO₃H₂, held by O–W bonds, in place of some of the face's OH (BuPO₃H₂ + OH* → PC₄H₁₀O₃* + H₂O), with 2 in the cell, or 1.4 per nm². Learned potentials proposed that packing, and it's full by our own criterion. For each sort of loss up to three molecules were tried, from the half that the potential finds better held (or the nearest pairs, for a disulfide), and the easiest is given. A weaker one may go sooner, and the last ones later. For this record DFT relaxed all but the 41 held atoms of the slab's 137 (W₂₄P₂C₈H₂₄O₇₉), in a periodic cell of 13.00 by 13.00 Å at 120° (1.46 nm²) that is 30 Å high.", "dft": "Plane-wave PAW DFT, with a cutoff of 540 eV (around which the plane waves fade out), the Γ point alone, Gaussian smearing of 0.01 eV and a dipole correction. Each gas is one molecule in a box, at the same cutoff. Structures were converged on r²SCAN+rVV10's own forces, to 0.03 eV/Å unless a doubt says otherwise, by our optimiser, in which a learned potential only chooses the next point. Each energy is then a single point with a search for lower electronic states, magnetic ones included. The values in HSE06-D3(BJ), optB88-vdW, rev-vdW-DF2 and ωB97M-V are such single points on r²SCAN+rVV10's structures, and not those methods' own minima or saddles.", "search_for_poses": "The bound state is the lowest unreacted one that the searches for reactions met, so only places near the reacting sites were tried.", "search_for_reactions": "The sorts of reaction were chosen by rule, from the molecule's groups and the face's sites. Each was searched with the potential PET-MAD (PET-MAD-S 1.6, learned from r²SCAN without spin), with D3(BJ) added, from many docked starts at a few sites of each kind, by climbing from half-made bonds and by driving them. DFT followed the likeliest paths of the likeliest sorts, going by their tops and by how firmly their products are held. A product is its own path's, where one was joined, and a lower one may lie at another site. No barrier was searched for between the gas, the bound state and a path's own start. A lower path, or another reaction altogether, may exist.", "warnings": "The optimiser's points go through the program's interface for dynamics, which can warn of a trajectory's energy whenever the search jumps to an unrelated structure. A real change of electronic state at a given structure shows against its single point, and is then listed as a doubt.", "states": "All of these are r²SCAN+rVV10's, unless a key names another method. An atom's number is its place in the cell, and a bonded neighbour is any atom within about 1.3 times the sum of the covalent radii, which at a saddle can be a mere contact. An imaginary wavenumber is from DFT's curvature along a direction that the optimiser's model gave, so its size is a lower limit. A slab's gap and edges are those of the whole thin slab at its k-points, surface states and underside included, so they aren't the material's own. Where a molecule has no bound empty level, its LUMO is a state of its box. The dipole is the whole cell's, and is positive where its positive end is on top. Positions are those of the molecule and the atoms that hold it, with the vacuum along +z."}, "known_errors": ["This method's transition states missed our check against measurements: r²SCAN+rVV10 put 18 of 19, mostly of small molecules on silicon and metals, lower against the gas than experiments do, and was off by 0.38 eV on average (76% of their mean size, or 3.7 decades in a rate at 250 °C), and rev-vdW-DF2 by 0.30 eV (59%). A second check judged r²SCAN+rVV10's mean errors by pass marks that we fixed beforehand. Its measurements are mostly of small molecules, and its desorptions mostly of weakly bound ones, near 200 K. The 55 free-energy barriers to desorption from metals were 22% off, mostly too high, which passes, but is no better than guessing one value for all (rev-vdW-DF2 was 30% off, mostly too low, and misses). Without Au and Ag r²SCAN+rVV10's error is 32%, which would miss. The 31 on bare oxides and graphite were 18% off, which passes (rev-vdW-DF2 was 29% off, and misses). The 20 prefactors of desorption were 1.5 decades off, mostly too high, which only just passes, but is no better than guessing one value for all. The 16 free-energy barriers to a first reaction on metals were 26% off, mostly too low, which misses (rev-vdW-DF2 was 26% off, mostly too low, and misses). The 14 free-energy barriers to a layer's decomposition on metals were 51% off, mostly too high, which misses, and is no better than guessing one value for all (rev-vdW-DF2 was 50% off, and misses). The worst was four times too high, in a perfect layer that left its fragments no free site, and 3 more layers gave no value. The 10 chances that a precursor reacts at a collision were 4.2 decades off, too high in 8, which misses, and is no better than guessing one value for all (rev-vdW-DF2 was 4.0 decades off, too high in 8, and misses). About half of those references are our estimates from the dose that saturates a face, whereas the calculation is for its best site. The 12 chances that H₂ or CH₄ reacts at a collision with a metal were 1.6 decades off, too high in 12, which passes (rev-vdW-DF2 was 1.0 decades off, too high in 10, and passes). The 43 full layers' densities were 27% off, which misses. On metals the outcome was right for 42 of 43 molecules that react on heating, and 18 of 27 that leave whole, which misses. Another 5 of its slowest cases hadn't ended. No rate was checked for a precursor of Mo, Ru or Hf, on a native oxide, or for any precursor on a layer.", "Outside the rates, energies are electronic ones, extrapolated to no smearing, with no zero-point, thermal or entropy terms and no spin–orbit coupling. They hold for this slab and coverage, and the slab's size wasn't varied for this case.", "The layer is one small, perfect patch, and its neighbours' rearranging adds noise to every energy. A molecule beside a gap, a step or an earlier loss may go much sooner. One that has made further bonds to the face or to its neighbours, which this layer leaves out, may go much later.", "These are calculated steps on ideal slabs, and no forecast of whether or where a film grows, even where the methods agree. A rule that we built on such steps called 22 of 50 published cases of selective deposition rightly (44%), where always saying “no selectivity” gets 25."], "doubts": ["This is one patch of 1.5 nm² of one glass, whose sites differ from each other and from other patches'. All of its W is W(VI), where a real native oxide has lower oxides and the metal beneath it, which can take or give electrons.", "Some of these results are doubtful; see the notes after them."], "binding": {"value": {"quantity": "adsorption energy, which is negative where it binds. With its sign turned it's the barrier to desorption, if none lies in the way of adsorption", "eV": {"r²SCAN+rVV10": -0.65, "HSE06-D3(BJ)": -0.6, "optB88-vdW": -0.64, "rev-vdW-DF2": -0.59, "ωB97M-V": -0.56}, "agreement": "The slab's 5 methods with dispersion agree on the sign, and span 0.09 eV, or 14% of r²SCAN+rVV10's value."}, "held_by": "1 hydrogen bond between its O and the face's H and 2 hydrogen bonds between its H and the face's O", "shortest_distances_Å": {"its O to the face's H": 1.51, "its H to the face's O": 1.85}, "states": {"the surface alone": {"bonded_neighbours_Å": {"H119": "O109 0.98", "O126": "P124 1.50"}, "bader_charges_e": {"H119": 0.66, "O126": -1.51}, "gap_eV": {"r²SCAN+rVV10": 2.77, "HSE06-D3(BJ)": 3.77}, "band_edges_from_the_vacuum_eV": {"r²SCAN+rVV10": {"highest_filled": -7.62, "lowest_empty": -4.85}, "HSE06-D3(BJ)": {"highest_filled": -8.4, "lowest_empty": -4.63}}, "dipole_e_Å": 0.79}, "the free molecule": {"bonded_neighbours_Å": {"O138": "H139 0.96, H140 0.96", "H139": "O138 0.96"}, "bader_charges_e": {"O138": -1.13, "H139": 0.57}, "homo_lumo_gap_eV": {"r²SCAN+rVV10": 7.22, "HSE06-D3(BJ)": 7.97}}, "the bound molecule": {"bonded_neighbours_Å": {"H119": "O109 1.04", "O126": "P124 1.50", "O138": "H140 0.97, H139 0.98", "H139": "O138 0.98"}, "bader_charges_e": {"H119": 0.66, "O126": -1.52, "O138": -1.21, "H139": 0.63, "sum over the atoms from the gas": 0.04}, "gap_eV": {"r²SCAN+rVV10": 2.81, "HSE06-D3(BJ)": 3.76}, "dipole_e_Å": 0.67}}, "vibrations": {"method": "r²SCAN+rVV10, harmonic, with imaginary wavenumbers written as negative", "moving_atoms": "H3O3", "zero_point_energy_less_the_reactants_eV": 0.1, "wavenumbers_per_cm": [3648, 3509, 2392, 1680, 1335, 1075, 963, 952, 757, 582, 453, 370, 305, 265, 259, 235, 155, 145]}, "positions_Å": "O109 12.04 3.86 18.40; H119 11.42 3.17 18.86; P124 7.31 1.43 17.67; O126 7.90 2.69 18.21; O138 10.41 2.19 19.40; H139 9.52 2.42 19.07; H140 10.66 1.42 18.88"}, "notes_on_the_binding": ["HSE06-D3(BJ)'s values are less sure, since the program warned of the surface alone and the bound molecule (dispersion reference change)."], "reactions": [{"sort": "the group's replacement by the co-reactant", "equation": "C₄H₁₀O₃P* + H₂O → BuPO₃H₂ + OH*", "outcome": "DFT's search first gave no path. All the structures that it had calculated, on any proposed path, were then linked to their near neighbours. The top that is given is the highest structure on the lowest such chain from the whole molecule to a product of this sort, perhaps at another site. That product is the one given on the surface. Any doubts or notes on a saddle or a path are the first search's. The by-product was then taken away and the rest relaxed by DFT, with no saddle for its leaving searched for.", "doubts": ["Its top is the highest structure on the lowest way through all that DFT's search calculated, and may be no true saddle.", "Some of these results are doubtful; see the notes after them."], "values": [{"quantity": "barrier, from the bound molecule to the approximate top", "eV": {"r²SCAN+rVV10": 1.86, "HSE06-D3(BJ)": 1.85, "optB88-vdW": 1.88, "rev-vdW-DF2": 1.85, "ωB97M-V": 1.96}, "agreement": "The slab's 5 methods with dispersion span 0.11 eV, or 6% of r²SCAN+rVV10's value."}, {"quantity": "energy of the approximate top, from the reactants apart", "eV": {"r²SCAN+rVV10": 1.21, "HSE06-D3(BJ)": 1.26, "optB88-vdW": 1.24, "rev-vdW-DF2": 1.26, "ωB97M-V": 1.4}, "agreement": "The slab's 5 methods with dispersion agree on the sign, and span 0.19 eV, or 16% of r²SCAN+rVV10's value."}, {"quantity": "reaction energy with all the products on the surface, from the reactants apart", "eV": {"r²SCAN+rVV10": -0.07, "HSE06-D3(BJ)": 0.04, "optB88-vdW": -0.04, "rev-vdW-DF2": -0.05, "ωB97M-V": -0.01}, "agreement": "The slab's 5 methods with dispersion disagree on the sign, and span 0.11 eV, about a value near zero."}, {"quantity": "reaction energy with the by-product in the gas, from the reactants apart", "eV": {"r²SCAN+rVV10": 1.24, "HSE06-D3(BJ)": 1.31, "optB88-vdW": 1.39, "rev-vdW-DF2": 1.16, "ωB97M-V": 1.24}, "agreement": "The slab's 5 methods with dispersion agree on the sign, and span 0.23 eV, or 19% of r²SCAN+rVV10's value."}, {"quantity": "desorption energy of the by-product, which includes the surface's relaxation afterwards, with no barrier searched for", "eV": {"r²SCAN+rVV10": 1.31, "HSE06-D3(BJ)": 1.27, "optB88-vdW": 1.42, "rev-vdW-DF2": 1.21, "ωB97M-V": 1.25}, "agreement": "The slab's 5 methods with dispersion agree on the sign, and span 0.21 eV, or 16% of r²SCAN+rVV10's value."}], "notes": ["HSE06-D3(BJ)'s values are less sure, since the program warned of the surface before the step, the adsorbed complex, the surface after the step, the approximate top, the products together on the surface and the product without its by-product (dispersion reference change)."], "states": [{"state": "the approximate top", "lengths_Å": {"H139–O107": 1.68, "O138–W72": 2.2, "O138–H139": 0.98, "O107–W72": 2.5}, "bonded_neighbours_Å": {"W72": "O38 1.78, O8 1.79, O89 1.90, O7 1.94, O138 2.20, O78 2.20, O107 2.50", "O107": "P106 1.51, W72 2.50", "O138": "H139 0.98, H140 1.00, W72 2.20", "H139": "O138 0.98"}, "bader_charges_e": {"W72": 3.15, "O107": -1.5, "O138": -1.23, "H139": 0.65}, "gap_eV": {"r²SCAN+rVV10": 2.76, "HSE06-D3(BJ)": 3.75}, "dipole_e_Å": 0.99}, {"state": "the products together on the surface", "bonded_neighbours_Å": {"W72": "O38 1.78, O8 1.79, O89 1.92, O138 1.92, O7 2.02, O78 2.09", "O107": "H139 1.00, P106 1.55", "O138": "H140 0.98, W72 1.92", "H139": "O107 1.00"}, "bader_charges_e": {"W72": 3.18, "O107": -1.45, "O138": -1.19, "H139": 0.67}, "gap_eV": {"r²SCAN+rVV10": 2.68, "HSE06-D3(BJ)": 3.69}, "dipole_e_Å": 1.14}, {"state": "the product without its by-product", "bonded_neighbours_Å": {"W72": "O38 1.79, O8 1.80, O138 1.86, O89 1.97, O7 1.97, O78 2.11", "O138": "H140 0.97, W72 1.86"}, "bader_charges_e": {"W72": 3.18, "O138": -1.12}, "gap_eV": {"r²SCAN+rVV10": 2.65, "HSE06-D3(BJ)": 3.65}, "dipole_e_Å": 0.71}], "positions_Å": {"the approximate top": "O7 12.13 3.99 14.95; O8 9.64 5.43 14.50; O38 8.70 2.89 14.43; W72 10.22 3.75 14.72; O78 11.03 1.71 14.66; O89 10.66 3.75 12.87; C102 7.90 7.13 19.59; C103 9.16 7.97 19.77; C104 10.26 7.58 18.79; C105 10.95 6.26 19.15; P106 11.57 5.46 17.68; O107 10.39 5.10 16.81; O108 12.66 6.29 17.01; O109 12.21 4.06 18.14; H110 7.49 7.26 18.59; H111 8.09 6.06 19.72; H112 7.13 7.41 20.31; H113 9.53 7.89 20.80; H114 8.91 9.02 19.61; H115 9.81 7.50 17.79; H116 11.01 8.37 18.72; H117 11.76 6.40 19.86; H118 10.24 5.55 19.59; H119 13.16 4.07 18.35; O138 9.89 2.79 16.66; H139 9.84 3.57 17.25; H140 10.62 2.20 17.00", "the product without its by-product": "O7 12.12 4.09 14.74; O8 9.68 5.44 14.64; O38 8.65 2.85 14.41; W72 10.18 3.72 14.70; O78 10.97 1.77 14.65; O89 10.61 3.73 12.77; O138 10.26 3.55 16.55; H140 10.72 2.86 17.07"}, "notes_on_the_results": {"doubts": ["Its top has no imaginary vibration among the atoms that were moved, so it's very flat, or needs more of the face to move."]}}], "rates": {"about": "Rates are by transition-state theory, from each named method's energies on r²SCAN+rVV10's structures, with a value for each temperature. The spread is the range of the methods' logarithms. rev-vdW-DF2 and optB88-vdW are close kin, so their agreement shows little. Gases are ideal, with their translation, rigid rotation, symmetry number and spin. Calculated vibrations are r²SCAN+rVV10's harmonic ones, of the whole molecule and of the surface's light atoms that it engages. A small imaginary one counts as real, and any under 50 cm⁻¹ is raised to that. Every site is taken to cover 0.2 nm², to match the calculated one, to ignore its neighbours and to trap each molecule that strikes it while it's empty. Desorption follows from that by detailed balance. “At once” marks a constant over kT/h, about 10¹³ s⁻¹, where this theory fails and no spread is given. A reaction's rate is how fast an unreacted site is converted for good, if that were its only reaction. A layer's group that leaves as a molecule counts as lost only once it's in the gas. The rate includes the wait for a molecule, so it can't exceed the collisions, and methods that all reach that limit may still differ on the barrier. Tunnelling, other conformers and a weakly bound molecule's free gliding are left out, so the spread isn't the whole error. These are single steps on an ideal face, and not rates of growth. Where a top has no imaginary vibration, its softest one is taken as the reaction's.", "celsius": [150, 250, 350, 450], "gas_pressure_Pa": 10, "log10_collisions_with_a_site_per_second": [4.8, 4.7, 4.7, 4.7], "the_whole_molecule": {"vibrations": "calculated", "entropy_of_adsorption_J_per_mol_K_at_250_C_and_1_bar": -152, "desorption": {"log10_prefactor_per_second_at_250_C": 16.4, "arrhenius_activation_energy_eV_at_250_C": {"r²SCAN+rVV10": 0.56, "rev-vdW-DF2": 0.5, "optB88-vdW": 0.55, "HSE06-D3(BJ)": 0.51, "ωB97M-V": 0.47}, "log10_rate_constant_per_second": {"r²SCAN+rVV10": [9.8, 11.0, 11.9, 12.5], "rev-vdW-DF2": [10.5, 11.6, 12.4, 12.9], "optB88-vdW": [9.9, 11.1, 12.0, 12.6], "HSE06-D3(BJ)": [10.4, 11.6, 12.3, 12.9], "ωB97M-V": [10.8, 11.9, 12.6, 13.1], "spread": [1.0, 0.9, 0.7, 0.6]}}, "log10_share_of_sites_taken_if_it_did_not_react": {"r²SCAN+rVV10": [-5.0, -6.3, -7.2, -7.8], "rev-vdW-DF2": [-5.7, -6.9, -7.7, -8.3], "optB88-vdW": [-5.1, -6.4, -7.3, -7.9], "HSE06-D3(BJ)": [-5.6, -6.8, -7.6, -8.2], "ωB97M-V": [-6.0, -7.1, -7.9, -8.4], "spread": [1.0, 0.8, 0.7, 0.6]}}, "reactions": [{"equation": "C₄H₁₀O₃P* + H₂O → BuPO₃H₂ + OH*", "note": "An approximate top stands in for its transition state, so its rate is rough.", "vibrations": "calculated", "over_its_transition_state_from_the_bound_molecule": {"log10_prefactor_per_second_at_250_C": 12.2, "arrhenius_activation_energy_eV_at_250_C": {"r²SCAN+rVV10": 1.86, "rev-vdW-DF2": 1.85, "optB88-vdW": 1.88, "HSE06-D3(BJ)": 1.86, "ωB97M-V": 1.97}, "log10_rate_constant_per_second": {"r²SCAN+rVV10": [-10.0, -5.7, -2.9, -0.8], "rev-vdW-DF2": [-9.8, -5.6, -2.8, -0.7], "optB88-vdW": [-10.3, -6.0, -3.1, -1.0], "HSE06-D3(BJ)": [-9.9, -5.7, -2.8, -0.8], "ωB97M-V": [-11.2, -6.8, -3.7, -1.5], "spread": [1.4, 1.2, 0.9, 0.8]}}, "log10_reverse_rate_constant_per_second": {"r²SCAN+rVV10": [-4.2, -1.2, 0.7, 2.2], "rev-vdW-DF2": [-4.5, -1.5, 0.5, 2.0], "optB88-vdW": [-4.1, -1.2, 0.8, 2.2], "HSE06-D3(BJ)": [-3.5, -0.7, 1.2, 2.6], "ωB97M-V": [-5.7, -2.5, -0.3, 1.3], "spread": [2.2, 1.8, 1.5, 1.3]}, "desorption_of_its_by_product": {"log10_prefactor_per_second_at_250_C": 19.4, "arrhenius_activation_energy_eV_at_250_C": {"r²SCAN+rVV10": 1.24, "rev-vdW-DF2": 1.14, "optB88-vdW": 1.35, "HSE06-D3(BJ)": 1.19, "ωB97M-V": 1.17}, "log10_rate_constant_per_second": {"r²SCAN+rVV10": [4.6, 7.4, 9.3, 10.7], "rev-vdW-DF2": [5.8, 8.4, 10.2, 11.4], "optB88-vdW": [3.3, 6.4, 8.4, 9.9], "HSE06-D3(BJ)": [5.1, 7.8, 9.7, 11.0], "ωB97M-V": [5.4, 8.1, 9.9, 11.1], "spread": [2.5, 2.0, 1.8, 1.5]}}, "log10_chance_that_a_colliding_molecule_reacts_before_it_leaves": {"r²SCAN+rVV10": [-19.7, -16.8, -14.8, -13.3], "rev-vdW-DF2": [-20.3, -17.3, -15.2, -13.6], "optB88-vdW": [-20.1, -17.1, -15.0, -13.5], "HSE06-D3(BJ)": [-20.3, -17.3, -15.2, -13.6], "ωB97M-V": [-22.0, -18.6, -16.3, -14.6], "spread": [2.3, 1.8, 1.5, 1.3]}, "log10_rate_per_site_per_second": {"r²SCAN+rVV10": [-14.9, -12.0, -10.1, -8.6], "rev-vdW-DF2": [-15.5, -12.5, -10.5, -9.0], "optB88-vdW": [-15.3, -12.4, -10.3, -8.9], "HSE06-D3(BJ)": [-15.5, -12.5, -10.5, -9.0], "ωB97M-V": [-17.2, -13.9, -11.6, -10.0], "spread": [2.3, 1.9, 1.5, 1.4]}}]}, "notes_on_the_results": {"doubts": ["D3's coefficients for W switch near these structures, by a step of about 0.13 eV for each such atom, so HSE06-D3(BJ)'s values are less sure."]}, "run_times": ["r²SCAN+rVV10 relaxation, with the learned potential PET-MAD choosing the steps, 8 runs (121 to 140 atoms): 66 to 444 s each on 16 vCPUs (AMD EPYC, Intel Xeon).", "r²SCAN+rVV10 single point, with a search for lower electronic states, 10 runs (121 to 140 atoms): 105 to 276 s each on 16 vCPUs (AMD EPYC, Intel Xeon).", "r²SCAN+rVV10 relaxation of a molecule in the DFT code, with the learned potential PET-MAD choosing the steps, 2 runs (3 to 19 atoms): 14 to 104 s each on 8 vCPUs (AMD EPYC, Intel Xeon).", "r²SCAN+rVV10 single point of a molecule in the DFT code, with a search for lower electronic states, 2 runs (3 to 19 atoms): 15 to 109 s each on 8 vCPUs (AMD EPYC, Intel Xeon).", "search for the step's paths with the learned potential PET-MAD and D3(BJ) (140 atoms): 4,615 s on 32 vCPUs (AMD EPYC).", "r²SCAN+rVV10 search for saddles and their ends in the DFT code, with the learned potential PET-MAD choosing the steps (140 atoms): 22,824 s on 16 vCPUs (Intel Xeon).", "search for the lowest product with the learned potential PET-MAD and D3(BJ) (140 atoms): 568 s on 32 vCPUs (AMD EPYC).", "r²SCAN+rVV10 search near a path's top in the DFT code, with the learned potential PET-MAD choosing the steps (140 atoms): 379 s on 16 vCPUs (AMD EPYC).", "rev-vdW-DF2 single point, with a search for lower electronic states, 7 runs (121 to 140 atoms): 59 to 245 s each on 16 vCPUs (AMD EPYC, Intel Xeon).", "optB88-vdW single point, with a search for lower electronic states, 7 runs (121 to 140 atoms): 49 to 174 s each on 16 vCPUs (AMD EPYC, Intel Xeon).", "HSE06-D3(BJ) single point, with a search for lower electronic states, 7 runs (121 to 140 atoms): 408 to 1,650 s each on 16 vCPUs (AMD EPYC, Intel Xeon).", "ωB97M-V single point, with a search for lower electronic states, 7 runs (121 to 140 atoms): 1,685 to 6,259 s each on 16 vCPUs (AMD EPYC, Intel Xeon).", "anneals by molecular dynamics, and relaxations with a learned potential, and not DFT (121 atoms): 30 s on one shared H100.", "rev-vdW-DF2 single point of a molecule in the DFT code, with a search for lower electronic states, 2 runs (3 to 19 atoms): 9 to 76 s each on 8 vCPUs (AMD EPYC, Intel Xeon).", "optB88-vdW single point of a molecule in the DFT code, with a search for lower electronic states, 2 runs (3 to 19 atoms): 16 to 77 s each on 8 vCPUs (AMD EPYC, Intel Xeon).", "HSE06-D3(BJ) single point of a molecule in the DFT code, with a search for lower electronic states (3 atoms): 10 s on 8 vCPUs (AMD EPYC).", "ωB97M-V single point of a molecule in the DFT code, with a search for lower electronic states (3 atoms): 44 s on 8 vCPUs (AMD EPYC).", "HSE06-D3(BJ) single point of a molecule in the DFT code, with a search for lower electronic states (19 atoms): 82 s on 16 vCPUs (Intel Xeon).", "ωB97M-V single point of a molecule in the DFT code, with a search for lower electronic states (19 atoms): 154 s on 16 vCPUs (Intel Xeon).", "r²SCAN+rVV10 force constants by finite differences in the DFT code, 15 runs (121 to 140 atoms): 251 to 4,028 s each on 16 vCPUs (AMD EPYC, Intel Xeon).", "r²SCAN+rVV10 force constants by finite differences in the DFT code, 2 runs (3 to 19 atoms): 57 to 2,819 s each on 8 vCPUs (AMD EPYC, Intel Xeon)."]}